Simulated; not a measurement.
{"formula": "Cu2MgSiSe3S", "space_group": "Pmn2_1", "property": "random alloy", "of": {"alloy": "Cu2MgSi(Se1-xSx)4", "x": 0.25}, "method": {"name": "r²SCAN on a special quasirandom cell of 96 atoms, at 0 K and without the entropy of mixing; the gap is HSE06's without spin–orbit coupling, self-consistent on one k-point, plus what a dense mesh adds in the end members, and with degenerate band edges averaged", "program": "The DFT code, and icet 4.0 for the arrangement", "known_error": "In our tests on 80 compounds of Cu or Ag, HSE06 missed the measured gap by 0.35 eV on average, and was usually too narrow; in 15 alloys, mostly of tetrahedral semiconductors, its bowing was 0.2 eV off on average."}, "notes": ["A point with no name holds a band edge of an end member, and in the alloy may lie on a valley's slope.", "The distances are means over each shared site's 4 nearest atoms.", "S is spread evenly over 3 kinds of site, though real atoms may prefer one.", "Coordinates of k are in the reciprocal axes of the conventional cell."], "values": {"band_gap_eV": 2.33, "band_gap_with_spin_orbit_eV": 2.32, "gap_type": "direct", "valence_top_at": "Γ", "conduction_bottom_at": "Γ", "gaps_to_the_conduction_edge_at_other_points_eV": {"near k = (0, 0, 0.39)": 2.66}, "bowing_at_this_x_eV": 0.1, "end_members_gaps_in_this_structure_eV": {"Cu2MgSiSe4": 2.1, "Cu2MgSiS4": 3.07}, "mixing_energy_meV_per_atom": 5.1, "interaction_parameter_eV_per_shared_site": 0.055, "formation_energy_eV_per_atom": -0.687, "density_g_per_cm3": 4.42, "volume_Å3_per_atom": 21.08, "volume_above_vegards_law_percent": -0.1, "mean_nearest_neighbour_distances_Å": {"Cu–Se": 2.42, "Cu–S": 2.29, "Mg–Se": 2.58, "Mg–S": 2.49, "Si–Se": 2.29, "Si–S": 2.16}}, "structure": {"cell": {"a": 7.848, "b": 6.686, "c": 6.427}, "sites": [["Cu", "4b", 0.2479, 0.1766, 0], ["Mg", "2a", 0, 0.3455, 0.4892], ["Si", "2a", 0, 0.6767, 0.9917], [{"Se": 0.75, "S": 0.25}, "2a", 0, 0.3545, 0.8876], [{"Se": 0.75, "S": 0.25}, "2a", 0, 0.6961, 0.3429], [{"Se": 0.75, "S": 0.25}, "4b", 0.2307, 0.8401, 0.8682]], "relaxed_in": "r²SCAN", "starting_structure": "one between the relaxed Cu2MgSiSe4 and Cu2MgSiS4, both begun in the structure of Cu2MgSiSe4, which is a measured one from the Crystallography Open Database"}, "ground_state": {"method": "r²SCAN", "program": "dft", "energy_above_hull_meV_per_atom": 21}, "notes_on_the_results": {"notes": ["Among measured and predicted phases the hull is of Cu3SiSe4 (I-42m), Mg2SiS4 (Pnma), Mg2SiSe4 (Pnma) and Cu, and lies 16 meV per atom below the end members in this structure, from which the mixing energy is taken.", "The structure is the supercell's average, in Cu2MgSiSe4's symmetry, and the atoms lie up to 0.22 Å from its sites. A learned potential took the relaxation's first steps, and DFT finished it.", "The formation energy is relative to fcc Cu, hcp Mg, diamond Si, orthorhombic S₈ and trigonal Se."]}, "run_times": {"this_property": ["r²SCAN single point, 2 runs (16 atoms): 31 s (120 k-points) and 72 s (36 k-points, spin-polarised) on 4 vCPUs.", "r²SCAN relaxation (16 atoms, 36 k-points, 5 steps): 42 s on 4 vCPUs (Intel Xeon 6975P-C).", "r²SCAN single point with band energies (16 atoms, 36 k-points, bands at 66 k-points): 22 s on 16 vCPUs (AMD EPYC).", "r²SCAN single point with band energies (16 atoms, 36 k-points, bands at 4 k-points): 26 s on 4 vCPUs (Intel Xeon 6975P-C).", "The learned potential PET-MAD, first guess at the structure, which DFT may not use (16 atoms): 21 s on 4 vCPUs (Intel Xeon).", "r²SCAN single point, 4 runs (16 atoms): from 31 s (36 k-points, spin-polarised) to 44 s (48 k-points) on 4 vCPUs (Intel Xeon), summing to 2.5 min.", "r²SCAN relaxation (16 atoms, 36 k-points, 5 steps): 23 s on 4 vCPUs (Intel Xeon).", "r²SCAN relaxation (96 atoms, 2×2×2 k-mesh, 4 steps): 4.3 min on 16 vCPUs (Intel Xeon).", "r²SCAN single point with band energies, 2 runs: 18 s (16 atoms, 36 k-points, bands at 72 k-points) and 55 s (96 atoms, 1 k-point, bands at 4 k-points) on 16 vCPUs (Intel Xeon).", "r²SCAN single point with band energies, 3 runs (16 atoms, bands at 4 k-points): from 13 s to 24 s (both of those: 6 k-points) on 4 vCPUs (Intel Xeon), summing to 55 s.", "The learned potential PET-MAD, relaxations of the shaken end members, with the choice of their supercell (96 atoms): 53 s on 4 vCPUs (AMD EPYC).", "HSE06 single point with band energies, 4 runs (16 atoms, bands at 4 k-points): from 31 s (6 k-points) to 82 s (54 k-points) on 16 vCPUs (Intel Xeon), summing to 3.5 min.", "icet and the learned potential PET-MAD, search for a special quasirandom structure, and its relaxation to start DFT from (96 atoms): 46 s on 4 vCPUs (Intel Xeon).", "r²SCAN+SOC single point with band energies, 2 runs (16 atoms, 6 k-points, bands at 4 k-points): 42 to 61 s each on 4 vCPUs (Intel Xeon).", "HSE06 single point with unfolded bands (96 atoms, 1 k-point, bands at 4 k-points): 31 min on 32 vCPUs (Intel Xeon).", "Together these used 20 vCPU-hours.", "Its runs, timed or not, include those on its pure end members."]}}